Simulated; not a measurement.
{"formula": "Ba3Co4Ge4", "space_group": "I-43m", "property": "relaxed structure and formation energy", "method": {"name": "r²SCAN", "program": "dft", "known_error": "On magnetic metals in our tests, it missed measured formation enthalpies by 0.08 eV per atom and volumes by 2% on average. Its competing phases and elements may have used any of our builds. Put on one zero, their energies agreed within 0.13 meV per atom in nine of ten, but about one magnetic run in fifty ended in another state."}, "notes": ["A learned potential took the relaxation's first steps, and DFT finished it. No distortion of lower symmetry was looked for, except any that an order of spins or orbitals brings, so the crystal may be unstable against one.", "The hull is built from a list of measured and predicted phases of these elements, in the same method. Most of those were relaxed by a learned potential and then loosely by DFT, which in a few left the potential's cell as it was.", "In our tests the cohesive energies of 22 transition metals missed by 0.4 eV per atom on average, and a compound carries its elements' errors in proportion.", "The states at the Fermi level are averaged over about 0.1 eV.", "The formation energy is relative to bcc Ba, ferromagnetic fcc Co (lower in r²SCAN than its usual form) and diamond Ge.", "Our list of phases has no other structure of this formula, so none was compared.", "r²SCAN puts the magnetic metals Cr, Fe and Co too low in energy beside many of their compounds, so one that has been made can seem unstable, most of all where that element is among its competing phases. In our tests, the formation energies of CoSb, Co₂P, Zr₂Co, HfCo₂, FeGe, FeSi and Cr₃Si lay about 0.1 to 0.2 eV per atom above measured ones, but those of Pt's alloys with Cr or Fe (CrPt₃, FePt, FePt₃ and Fe₃Pt) lay about as far below.", "r²SCAN can give a metal moments that are too large, or that the real one lacks, and can choose the wrong order."], "caution": "Some of these results are doubtful; see the notes after them.", "structure": {"cell": {"a": 7.764}, "sites": [["Ba", "6b", 0, 0.5, 0.5], ["Co", "8c", 0.1178, 0.1178, 0.1178], ["Ge", "8c", 0.3143, 0.3143, 0.3143]], "relaxed_in": "r²SCAN", "before_relaxation": {"source": "a calculated one from the Alexandria database", "space_group": "I-43m", "cell": {"a": 7.72}, "sites": [["Ba", "6b", 0, 0.5, 0.5], ["Co", "8c", 0.1204, 0.1204, 0.1204], ["Ge", "8c", 0.3129, 0.3129, 0.3129]]}}, "values": {"formation_energy_eV_per_atom": -0.215, "energy_above_hull_meV_per_atom": 222, "cohesive_energy_eV_per_atom": 3.9, "band_gap_eV": 0.0, "states_at_fermi_level_per_eV_per_atom": 0.45, "unenhanced_sommerfeld_coefficient_mJ_per_K2_per_mol_of_atoms": 1.06, "density_g_per_cm3": 6.66, "volume_Å3_per_atom": 21.27, "magnetic_order": "ferrimagnetic", "kind_of_order_is_decided_in_this_method": false, "net_moment_μB_per_formula_unit": 1.9, "dimensions_of_bonding": 3, "is_polar": false, "nearest_neighbours_Å": {"Co–Ge": 2.47, "Ba–Ge": 3.18}, "neighbours": {"Ba": "8 Ge (4 at 3.18 and 4 at 3.74 Å), 4 Co at 3.24 Å and 4 Ba at 3.88 Å", "Co": "4 Ge (3 at 2.47 and 1 at 2.64 Å), 3 Co at 2.59 Å and 3 Ba at 3.24 Å", "Ge": "4 Co (3 at 2.47 and 1 at 2.64 Å) and 6 Ba (3 at 3.18 and 3 at 3.74 Å)"}, "lowest_mixture_of_other_formulas": [{"formula": "Ba3Ge4", "space_group": "P4_2/mnm", "share_of_atoms": 0.636, "formation_energy_eV_per_atom": -0.687, "structure_is_from": "the Materials Project"}, {"formula": "Co", "share_of_atoms": 0.364}], "energy_above_that_mixture_meV_per_atom": 222}, "notes_on_the_results": {"notes": ["The Ba₃Ge₄ in the mixture lies 2 meV per atom below a measured form, which is in space group Cmmm (COD 1537183).", "The magnetic order is undecided, since the lowest states are too close to rank with confidence.", "In its magnetic order, a distortion shifts atoms by up to 0.10 Å, which is averaged out in the structure that is given."]}, "run_times": {"relaxation_and_ground_state": ["The learned potential PET-OMat, first guess at the structure, which DFT may not use (11 atoms): 13 s on 4 vCPUs (AMD EPYC).", "r²SCAN single point, 7 runs (11 atoms): from 13 s (6×6×6 k-mesh, light settings) to 66 s (6×6×6 k-mesh, spin-polarised, light settings) on 4 vCPUs (Intel Xeon), summing to 5.0 min.", "r²SCAN single point, 9 runs (spin-polarised): from 10 s (11 atoms, 6×6×6 k-mesh, light settings) to 71 s (22 atoms, 256 k-points) on 16 vCPUs, summing to 6.0 min.", "r²SCAN relaxation, 5 runs (spin-polarised): from 19 s (11 atoms, 6×6×6 k-mesh, 6 steps) to 1.7 min (22 atoms, 5×5×5 k-mesh, 7 steps) on 16 vCPUs (Intel Xeon), summing to 4.1 min.", "r²SCAN single point, 2 runs (11 atoms, spin-polarised): 97 s (4×4×4 k-mesh) and 8.8 min (6×6×6 k-mesh, light settings) on 4 vCPUs (Intel Xeon).", "r²SCAN single point with band energies (11 atoms, 8×8×8 k-mesh, bands at 116 k-points, spin-polarised): 74 s on 16 vCPUs (Intel Xeon).", "Together these used 4.1 vCPU-hours."]}}